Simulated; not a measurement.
{"formula": "Cd3SeS2", "space_group": "Fdd2", "property": "band gap under pressure", "method": {"name": "r²SCAN+rVV10, from cells of slightly less and more volume with the shape and atoms relaxed, at 0 K", "program": "dft", "known_error": "In our tests of r²SCAN on nine mostly stiff crystals without moments, the gap's dE/d ln V was on average 1.0 eV from the measured one and its dE/dP 7 meV per GPa, though a soft crystal's error per GPa can be many times that."}, "notes": ["The remaining notes are on the crystal's structure and ground state.", "The gap in r²SCAN+rVV10 is typically 20 to 30% too narrow, by our tests."], "values": {"gap_slope_with_pressure_meV_per_GPa": 38.2, "gap_slope_with_log_volume_eV": -2.29, "least_direct_gap_slope_with_log_volume_eV": -2.29, "hydrostatic_bulk_modulus_GPa": 59.9}, "structure": {"cell": {"a": 8.391, "b": 25.18, "c": 11.857}, "sites": [["Cd", "16b", 0.0003, 0.2462, 0], ["Cd", "16b", 0.007, 0.0815, 0.5045], ["Cd", "16b", 0.0073, 0.4174, 0.5066], ["Se", "16b", 0.0007, 0.3317, 0.1283], ["S", "8a", 0, 0, 0.1292], ["S", "8a", 0, 0, 0.6293], ["S", "16b", 0.0004, 0.1656, 0.1284]], "relaxed_in": "r²SCAN+rVV10", "starting_structure": "a calculated one from the Alexandria database"}, "ground_state": {"method": "r²SCAN+rVV10", "program": "dft", "energy_above_hull_meV_per_atom": 5, "band_gap_eV": 1.32, "magnetic_order": "none"}, "notes_on_the_results": {"notes": ["With 2% less and more volume (steps of 0.02 in ln V), and the shape and atoms relaxed, the pressure changes by +1.25 and −1.14 GPa, which is a bulk modulus of 59.9 GPa. Each 1% of volume changes a by 0.34%, b by 0.34% and c by 0.32%.", "The r²SCAN+rVV10 gap changes by +45 meV when squeezed and by −46 meV when stretched, so dE/d ln V is −2.29 eV and dE/dP is 38.2 meV per GPa.", "The gap stays direct, so the least direct gap has nearly the same slope."]}, "run_times": {"this_property": ["r²SCAN+rVV10 relaxation in a fixed cell, 6 runs (24 atoms, 75 k-points): from 35 s (1 step) to 75 s (4 steps) on 16 vCPUs (AMD EPYC), summing to 5.6 min.", "r²SCAN+rVV10 single point with band energies, 3 runs (24 atoms, 25 k-points, bands at 17 k-points): 23 to 27 s each on 16 vCPUs (AMD EPYC), summing to 73 s.", "Together these used 1.8 vCPU-hours."]}}